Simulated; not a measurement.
{"formula": "YAu", "space_group": "Pm-3m", "property": "relaxed structure and ground state", "method": {"name": "B3LYP", "program": "dft", "in_general": "The crystal is relaxed with density functional theory in a plane-wave PAW code, using B3LYP, a hybrid functional that was fitted to molecules, with a fifth of exact exchange, with spin. DFT starts from a learned potential's guess (PET-MAD or PET-OMat) where that lies near the starting structure, and from the starting structure too where the guess goes far. A few collinear magnetic orders are tried wherever a moment survives, and the relaxation keeps the starting symmetry unless such an order lowers it. All this is at 0 K, for perfectly ordered crystals, without zero-point energy, spin–orbit coupling, a Hubbard U or long-range dispersion forces. Here r²SCAN relaxes each crystal first and searches its magnetic orders. B3LYP then relaxes it again on a coarser k-mesh, and its energy is corrected to the usual mesh by the change that r²SCAN shows between the two. In HSE06, where we tested it, that leaves an error of about 2 meV per atom in an insulator, and up to 20 in a metal. Where both functionals give a crystal no moments and a gap of over 0.15 eV, and r²SCAN shows that the coarser mesh displaces its structure, that is corrected in the same way."}, "notes": ["B3LYP began from r²SCAN's result, and ran on a coarser k-mesh. Its energy is corrected to the usual mesh by the change that r²SCAN shows between the two, which in a metal leaves it uncertain by 5 to 20 meV per atom."], "structure": {"cell": {"a": 3.637}, "sites": [["Y", "1a", 0, 0, 0], ["Au", "1b", 0.5, 0.5, 0.5]], "relaxed_in": "B3LYP", "starting_structure": "a measured one from the Crystallography Open Database", "before_relaxation": {"space_group": "Pm-3m", "cell": {"a": 3.559}, "sites": [["Y", "1a", 0, 0, 0], ["Au", "1b", 0.5, 0.5, 0.5]]}}, "values": {"volume_Å3_per_atom": 24.05, "density_g_per_cm3": 9.87, "formation_energy_eV_per_atom": -0.994, "band_gap_eV": 0.0, "magnetic_order": "none"}, "measured": ["Measured at an unlisted temperature: a = 3.559 Å (Chao et al., Journal of Applied Physics, 1963; COD 1510318). The relaxed volume is 6.7% larger."], "notes_on_the_results": {"notes": ["Relaxed YAu: space group Pm-3m, 2 atoms in the primitive cell, 24.05 Å³ per atom, 9.87 g/cm³", "Neighbours: Y has 8 Au at 3.15 Å and 6 Y at 3.64 Å. Au has 8 Y at 3.15 Å [cube]. The shortest Au–Au distance is 3.64 Å.", "Formation energy: −0.994 eV per atom, from hcp Y (space group P6_3/mmc, antiferromagnetic in the lowest state that our search found in B3LYP, unlike the real metal) and fcc Au (space group Fm-3m).", "Magnetism: no moments. No lower state with moments came from a search in r²SCAN.", "r²SCAN had relaxed the crystal to 23.04 Å³ per atom.", "Band gap (B3LYP): none, so it is a metal."]}, "run_times": {"this_calculation": ["r²SCAN single point, 12 runs: from 1 s (2 atoms, 1,372 k-points, light settings) to 9 s (4 atoms, 864 k-points, spin-polarised, light settings) on 4 vCPUs (AMD EPYC), summing to 38 s.", "r²SCAN relaxation, 2 runs (2 atoms, 4 steps): 5 s (2,048 k-points) and 8 s (4,394 k-points) on 4 vCPUs (AMD EPYC).", "B3LYP relaxation (2 atoms, 11×11×11 k-mesh, 5 steps): 6.5 min on 16 vCPUs (Intel Xeon).", "Together these used 1.8 vCPU-hours."]}}